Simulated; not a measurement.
{"material": "GaN with Sr on 25% of the cation sites and Hf on 25% of the cation sites, stress-free", "series": ["GaN with 12 X on cation sites and 12 Hf on cation sites, in a cell of 48 formula units, stress-free: the element X changes", "GaN with 12 Sr on cation sites and 12 X on cation sites, in a cell of 48 formula units, stress-free: the element X changes", "GaN with n Sr on cation sites and n Hf on cation sites, in a cell of 48 formula units, stress-free: the number n changes"], "method": "Plane-wave PAW DFT in our DFT code, with static nuclei, in a neutral periodic cell of 48 formula units, Ga24Sr12Hf12N48. Structures were searched with the learned potential PET-MAD, which also proposed the steps, and relaxed on r²SCAN+rVV10's forces at the k-point (¼, ¼, ¼). Values in r²SCAN, PBEsol and LDA are each relaxed again in that functional, on its own lattice, and HSE06's are single points on the r²SCAN+rVV10 structures. Energies, gaps and charges are taken on four k-points that include Γ, after a search for lower electronic states, which also tries spin in the main method, and in the others if the gap is narrow. A gap is between the last filled and the first empty level there, a defect's included. The smooth cutoff is centred at 570 eV, or 510 eV in HSE06. The cell's size and c/a are free, and it keeps its hexagonal or cubic shape. The cations are in one fixed quasi-random arrangement. Coordinations are Hoppe's effective ones, with their weighted bond lengths. The layered structure is the wurtzite's own cell, relaxed with each column's mean buckling held at zero, so it needn't be a minimum. Rock salt and zinc blende have a quasi-random arrangement of their own. Two cells' levels are lined up by the mean electrostatic potential at their N atoms. There is no vibrational, surface or interface energy.", "known_errors": ["The checks against measurements give mean differences, for r²SCAN+rVV10 unless another method is named. Our marks were set beforehand. A value's is in brackets, and changes between compositions or stresses have to be within 50% of their size, with 80% going the right way.", "The lattice constant a, against AlScN and GaScN films: 0.8% off on 13 values (mark 1%); the changes are 31% off; 9 of 9 go the right way. This met our marks.", "The ratio c/a, against AlScN, AlBN, GaScN and ZnMgO films: 0.9% off on 20 values (mark 1.5%); the changes are 33% off; 12 of 12 go the right way. This met our marks.", "The HSE06 gap, against AlScN, AlBN, AlYN and ZnMgO films: 12% off on 13 values (mark 10%); the changes are 39% off; 7 of 8 go the right way. This missed our marks.", "The dopant's share past which rock salt is lower than wurtzite, against where it first appears in films: 33% off on 4 values (mark 25%). This missed our marks. It's 49% against 35 to 40% in AlScN, 37% against 58% in ZnMgO, and 19% against 30% in AlCrN.", "Other dopants weren't checked, nor the effects of vacancies or strain.", "VASP's r²SCAN+rVV10 differs by 1% on 7 energies (of 339 meV per formula unit on average).", "In undoped crystals, on 33 energies (of 350 meV per formula unit on average), the differences from the RPA are 3% for r²SCAN+rVV10, 5% for r²SCAN, 9% for PBEsol, 6% for LDA and 4% for HSE06.", "A doped cell's stress-free phases are searched twice, the second time harder. So a lower form may remain.", "Another quasi-random arrangement of the dopants changed 36 energies between phases by 5% on average, and 27 meV per formula unit at most."], "changes": {"from": "GaN, stress-free", "the wurtzite phase's gap, in eV": {"r²SCAN+rVV10": -1.06, "r²SCAN": -1.04, "PBEsol": -0.94, "LDA": -1.06, "HSE06": -1.21, "methods_agree_on_the_sign": "yes"}, "the wurtzite phase's last filled and first empty levels, in eV": {"HSE06": [0.3, -0.92]}}, "phases": {"wurtzite": {"search": "PET-MAD relaxed 51 starts, of which 51 kept this phase, and r²SCAN+rVV10 refined 2.", "r²SCAN+rVV10": {"a_A": 3.49, "c_A": 5.396, "c_over_a": 1.546, "mean_u": 0.3923, "least_and_most_buckling_of_a_column_A": [0.11, 0.89], "volume_per_cation_site_A3": 28.45, "by_element": {"Ga": {"coordination": 3.8, "bond_A": 1.973, "bader_charge_e": 1.61}, "Sr": {"coordination": 4.2, "bond_A": 2.481, "bader_charge_e": 1.45}, "Hf": {"coordination": 3.8, "bond_A": 2.048, "bader_charge_e": 2.27}, "N": {"coordination": 3.1, "bond_A": 2.007, "bader_charge_e": -1.73}}}, "r²SCAN": {"a_A": 3.497, "c_A": 5.425}, "PBEsol": {"a_A": 3.487, "c_A": 5.403}, "LDA": {"a_A": 3.456, "c_A": 5.343}, "gap_eV": {"r²SCAN+rVV10": 1.31, "r²SCAN": 1.32, "PBEsol": 0.95, "LDA": 1.07, "HSE06": 2.05}}, "layered hexagonal (held flat)": {"not_found": "In r²SCAN+rVV10 it distorted past our own limit of 0.40 Å rms. It ended 0.45 Å rms from that lattice's sites. That end lies at +190.2 meV per formula unit from the wurtzite phase."}, "rock salt": {"search": "PET-MAD relaxed 27 starts, of which 0 kept this phase, and r²SCAN+rVV10 refined 2.", "not_found": "In r²SCAN+rVV10 it distorted past our own limit of 0.40 Å rms. It ended 0.47 Å rms from that lattice's sites. That end lies at +156.1 meV per formula unit from the wurtzite phase."}, "zinc blende": {"search": "PET-MAD relaxed 51 starts, of which 10 kept this phase, and r²SCAN+rVV10 refined 2.", "not_found": "In r²SCAN+rVV10 it distorted past our own limit of 0.40 Å rms. It ended 0.51 Å rms from that lattice's sites. That end lies at +109.3 meV per formula unit from the wurtzite phase."}}, "r²SCAN+rVV10_structure_of_the_wurtzite_phase": {"cell_A": [[10.469, 0.0, 0.0], [0.0, 12.088, 0.0], [0.0, 0.0, 10.792]], "fractional_positions": {"Ga": "0.9997 0.9997 0.9923; 0.1672 0.2387 0.9950; 0.9967 0.0186 0.4976; 0.1453 0.2633 0.5081; 0.9839 0.1803 0.7476; 0.1439 0.4103 0.7456; 0.9813 0.6550 0.2618; 0.9868 0.4956 0.5129; 0.9956 0.6527 0.7388; 0.3381 0.1748 0.2613; 0.5052 0.4179 0.2684; 0.4996 0.2602 0.4994; 0.5186 0.9269 0.2744; 0.5244 0.9102 0.7551; 0.8245 0.2555 0.9788; 0.6771 0.0039 0.5050; 0.8391 0.2489 0.5103; 0.6690 0.1699 0.7371; 0.8297 0.4154 0.7429; 0.6708 0.4951 0.9997; 0.8257 0.9089 0.2697; 0.6794 0.4944 0.5091; 0.8363 0.7418 0.5084; 0.6867 0.6587 0.7488", "Sr": "0.9772 0.1587 0.2221; 0.1635 0.3955 0.2433; 0.1561 0.9420 0.2366; 0.1379 0.9121 0.7530; 0.3584 0.0033 0.9927; 0.3435 0.0096 0.4966; 0.3243 0.1626 0.7309; 0.5132 0.4100 0.7473; 0.3221 0.4880 0.9927; 0.3311 0.6897 0.7558; 0.7153 0.0089 0.9998; 0.8464 0.7637 0.9881", "Hf": "0.9849 0.4944 0.9841; 0.1587 0.7445 0.0277; 0.1450 0.7468 0.4838; 0.5116 0.2588 0.0132; 0.5217 0.7442 0.0147; 0.3397 0.6674 0.2550; 0.3201 0.4916 0.5043; 0.5187 0.7491 0.5066; 0.6548 0.1625 0.2623; 0.8182 0.4139 0.2490; 0.6733 0.6630 0.2629; 0.8392 0.9232 0.7090", "N": "0.9373 0.9747 0.1560; 0.1876 0.2057 0.1687; 0.9950 0.1791 0.4457; 0.1442 0.4267 0.4628; 0.9752 0.0379 0.6689; 0.1259 0.2641 0.6857; 0.9929 0.1664 0.9407; 0.1247 0.3918 0.9406; 0.9641 0.5072 0.1769; 0.1511 0.7177 0.2215; 0.9773 0.6505 0.4425; 0.1316 0.9119 0.4635; 0.9873 0.4946 0.6974; 0.1300 0.7278 0.6617; 0.0331 0.6508 0.9223; 0.1517 0.9053 0.9925; 0.3781 0.0179 0.2404; 0.4973 0.2613 0.2145; 0.3220 0.2208 0.4406; 0.5160 0.4223 0.4552; 0.3570 0.9555 0.7280; 0.5229 0.2297 0.6641; 0.3435 0.2140 0.9442; 0.5248 0.4150 0.9736; 0.3590 0.5077 0.2356; 0.5146 0.7573 0.2156; 0.3372 0.6698 0.4551; 0.5422 0.9049 0.4517; 0.3014 0.4868 0.6891; 0.5489 0.7515 0.6873; 0.3380 0.6928 0.0015; 0.5478 0.8852 0.9346; 0.6733 0.9971 0.2285; 0.7865 0.2625 0.1676; 0.6826 0.1659 0.4470; 0.8323 0.4113 0.4431; 0.6690 0.0080 0.6904; 0.8256 0.2589 0.6915; 0.6672 0.1912 0.9185; 0.8203 0.4138 0.9307; 0.6609 0.5011 0.1979; 0.8314 0.7458 0.2225; 0.6789 0.6573 0.4508; 0.8358 0.9136 0.4595; 0.6997 0.5120 0.6812; 0.8421 0.7393 0.6925; 0.6592 0.6427 0.9345; 0.8867 0.9298 0.8809"}}, "run_times": ["one phase's search with PET-MAD, and its r²SCAN+rVV10 relaxations in our DFT code, 6 runs (96 atoms): 205 to 707 s each on 8 vCPUs (AMD EPYC, AMD EPYC 9755).", "one route's r²SCAN+rVV10 relaxations and elastic bands in our DFT code, with starts and steps from PET-MAD (96 atoms): 2,934 s on 8 vCPUs (AMD EPYC 9755).", "r²SCAN+rVV10 single points in our DFT code, with a search for lower electronic states and Bader charges (96 atoms): 1,416 s on 8 vCPUs (AMD EPYC 9755).", "the phases, bands and saddle relaxed again in r²SCAN, in our DFT code, with steps from PET-MAD (96 atoms): 1,096 s on 8 vCPUs (AMD EPYC 9755).", "r²SCAN single points in our DFT code, with a search for lower electronic states (96 atoms): 295 s on 8 vCPUs (AMD EPYC 9755).", "the phases, bands and saddle relaxed again in PBEsol, in our DFT code, with steps from PET-MAD (96 atoms): 640 s on 8 vCPUs (AMD EPYC 9755).", "PBEsol single points in our DFT code, with a search for lower electronic states (96 atoms): 53 s on 8 vCPUs (AMD EPYC 9755).", "the phases, bands and saddle relaxed again in LDA, in our DFT code, with steps from PET-MAD (96 atoms): 635 s on 8 vCPUs (AMD EPYC 9755).", "LDA single points in our DFT code, with a search for lower electronic states (96 atoms): 52 s on 8 vCPUs (AMD EPYC 9755).", "HSE06 single points in our DFT code, with a search for lower electronic states (96 atoms): 130 s on one H100."]}